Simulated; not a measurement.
{"formula": "SnTcBr6", "space_group": "C2/m", "property": "effective masses", "method": {"name": "r²SCAN+rVV10 without spin–orbit coupling or phonons, as the bare bands' conductivity masses, averaged over each edge's carriers at 300 K", "program": "The DFT code and BoltzTraP2 26.3.1", "known_error": "We have no test on magnets, whose masses depend strongly on the functional."}, "notes": ["A carrier's mass is the harmonic mean over directions.", "The distance to the next band is the least at one k-point, among the states within 0.1 eV of the edge.", "Spin–orbit coupling on its heavy atoms can change the masses markedly.", "The moments are held in their order, which a real crystal may have lost at 300 K. Another order, even of nearly the same energy, can halve or double a heavy mass.", "The remaining notes are on the crystal's structure and ground state.", "Without a U, the gap in r²SCAN+rVV10 of a compound with moments on an open d shell can be several times too narrow.", "r²SCAN+rVV10 can choose the wrong magnetic order, or give one to a crystal that really has none."], "structure": {"cell": {"a": 6.802, "b": 11.162, "c": 6.67, "beta": 106.45}, "sites": [["Sn", "2a", 0, 0, 0], ["Tc", "2d", 0, 0.5, 0.5], ["Br", "4i", 0.2527, 0, 0.7196], ["Br", "8j", 0.2076, 0.3385, 0.7298]], "relaxed_in": "r²SCAN+rVV10", "starting_structure": "a calculated one from the Alexandria database"}, "values": {"electron_mass_mₑ": 1.8, "electron_masses_by_direction_mₑ": {"at 7° from c": 0.96, "at 7° from the normal to the bc plane": 2.1, "along b": 8.9}, "electron_mass_within_layers_mₑ": 1.3, "electron_density_of_states_mass_mₑ": 2.1, "effective_density_of_conduction_states_at_300_K_per_cm3": 7.4e+19, "distance_to_the_next_conduction_band_of_its_spin_eV": 0.07, "hole_mass_mₑ": 0.49, "hole_masses_by_direction_mₑ": {"at 8° from [10−1]": 0.2, "at 7° from [101]": 1.0, "along b": 11}, "hole_mass_within_layers_mₑ": 0.33, "hole_density_of_states_mass_mₑ": 2.2, "effective_density_of_valence_states_at_300_K_per_cm3": 8.1e+19, "distance_to_the_next_valence_band_of_its_spin_eV": 0.62}, "ground_state": {"method": "r²SCAN+rVV10", "program": "dft", "energy_above_hull_meV_per_atom": 34, "magnetic_order": "antiferromagnetic"}, "notes_on_the_results": {"notes": ["The magnetic cell is twice as large as the crystal's primitive cell. That folds the bands, so the next band can be the same one, brought from another wavevector."]}, "run_times": {"this_property": ["r²SCAN+rVV10 single point with band energies, 6 runs (16 atoms, 90 k-points, spin-polarised): from 25 s (bands at 39 k-points) to 2.0 min (bands at 320 k-points) on 16 vCPUs, summing to 7.4 min.", "BoltzTraP2, band interpolation and Boltzmann transport (16 atoms, 10 bands, 808 irreducible k-points): 33 s on 4 vCPUs (AMD EPYC).", "Together these used 2.0 vCPU-hours."]}}